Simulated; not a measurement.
{"formula": "C8H16CuF6N4O4V", "space_group": "P2/c", "property": "lattice thermal conductivity", "of": {"temperature_K": 300}, "method": {"name": "harmonic phonons by finite displacements in r²SCAN+rVV10", "program": "Our DFT code for the forces and phonopy 4.13 for the interpolation, with our own scripts for the force constants and sums", "known_error": "In our tests of r²SCAN, 11 of 136 crystals with a measured structure had an imaginary mode, and in 7 crystals whose lowest mode was at 20i to 73i cm⁻¹, VASP's lay within 9 cm⁻¹ of it."}, "notes": ["The remaining notes are on the crystal's structure and ground state.", "Without a U, the gap in r²SCAN+rVV10 of a compound with moments on an open d shell can be several times too narrow.", "r²SCAN+rVV10 can choose the wrong magnetic order, or give one to a crystal that really has none."], "caution": "Some of these results are doubtful; see the notes after them.", "values": {"conductivity_W_per_m_K": null}, "structure": {"cell": {"a": 8.31, "b": 9.718, "c": 9.62, "beta": 91.9}, "sites": [["N", "4g", 0.0016, 0.1007, 0.1016], ["N", "4g", 0.0036, 0.3974, 0.1002], ["H", "4g", 0.1626, 0.2955, 0.5305], ["H", "4g", 0.1694, 0.4773, 0.7081], ["H", "4g", 0.1851, 0.0084, 0.8116], ["H", "4g", 0.1877, 0.19, 0.9941], ["H", "4g", 0.371, 0.0689, 0.666], ["H", "4g", 0.3717, 0.3512, 0.9502], ["H", "4g", 0.3766, 0.1671, 0.545], ["H", "4g", 0.3803, 0.4709, 0.8478], ["Cu", "2e", 0, 0.2503, 0.25], ["V", "2f", 0.5, 0.2344, 0.25], ["C", "4g", 0.0893, 0.3865, 0.5152], ["C", "4g", 0.0931, 0.4891, 0.6155], ["C", "4g", 0.1014, 0.0047, 0.8952], ["C", "4g", 0.1029, 0.1058, 0.9968], ["O", "4g", 0.3024, 0.131, 0.6115], ["O", "4g", 0.3041, 0.4117, 0.8936], ["F", "2f", 0.5, 0.0423, 0.25], ["F", "2f", 0.5, 0.425, 0.25], ["F", "4g", 0.2786, 0.2359, 0.266], ["F", "4g", 0.4679, 0.2304, 0.0614]], "relaxed_in": "r²SCAN+rVV10", "starting_structure": "a measured one from the Crystallography Open Database"}, "ground_state": {"method": "r²SCAN+rVV10", "program": "our DFT code", "energy_above_hull_meV_per_atom": 207, "magnetic_order": "antiferromagnetic", "kind_of_order_is_decided_in_this_method": false}, "notes_on_the_results": {"notes": ["No conductivity was calculated, since the Boltzmann equation needs every phonon to be real.", "There are imaginary modes at 5 of the 8 wavevectors that were calculated. The lowest calculated mode is 36i cm⁻¹ at Γ. It has 70% of its kinetic energy on F and 11% on O. F moves furthest. So the crystal would distort at 0 K, unless zero-point motion prevents it. Heat can make such a structure stable, which harmonic phonons can't show.", "The remaining notes are on the crystal's structure and ground state.", "The crystal's relaxation began in space group P4/nbm with 80 atoms in the primitive cell, and didn't keep that symmetry.", "The magnetic order is undecided, since the lowest states are too close to rank with confidence."]}, "run_times": {"this_property": ["Our DFT code, r²SCAN+rVV10 single point, 549 runs (spin-polarised): from 3.0 min (80 atoms, 96 k-points) to 17 min (160 atoms, 48 k-points) on 16 vCPUs, summing to 74 h.", "Our DFT code, PBEsol+U single point, 3 runs (spin-polarised): from 56 s (160 atoms, 8 k-points) to 87 s (80 atoms, 54 k-points) on 16 vCPUs (AMD EPYC), summing to 3.3 min.", "Our DFT code, PBEsol+U search for the lowest filling of the orbitals (160 atoms, 2 k-points, spin-polarised, light settings): 7.4 min on 16 vCPUs (AMD EPYC).", "Our DFT code, PBEsol+U relaxation, 2 runs (160 atoms, spin-polarised): 5.3 min (30 k-points, 2 steps) and 9.4 min (8 k-points, 17 steps) on 16 vCPUs (AMD EPYC).", "Our DFT code, PBEsol+U single point with band energies, 2 runs (80 atoms, 54 k-points, spin-polarised): 2.2 min (bands at 46 k-points) and 3.0 min (bands at 82 k-points) on 16 vCPUs (AMD EPYC).", "Our DFT code, PBEsol+U DFPT permittivity and Born charges with their ground state (80 atoms, 36 k-points, 4×4×4 k-mesh for the field's response in a reduced basis, spin-polarised): 17 min on 32 vCPUs (AMD EPYC).", "phonopy, phonon spectrum and thermal properties from given force constants (80 atoms): 38 s on 4 vCPUs (AMD EPYC).", "phonopy, phonon density of states from given force constants (80 atoms): 7 s on 4 vCPUs (AMD EPYC).", "Together these used 1209 vCPU-hours."]}}